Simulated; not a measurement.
{"film": "amorphous In–Ga–Zn oxide (In:Ga:Zn = 3:1:1)", "defect": "one H in an oxygen vacancy", "series": "Single H atoms in oxygen vacancies in amorphous In–Ga–Zn oxide (In:Ga:Zn = 3:1:1), from site to site", "method": "Plane-wave PAW DFT in our DFT code, at the one k-point (¼, ¼, ¼) and at the film's own fixed lattice. r²SCAN found the structures, with the middle of a smooth cutoff at 330 eV in the searches and then at 540 eV. HSE06, DD-PBE0 and HISS are single points at those structures, at 510 eV. DD-PBE0 has 1/ε∞ = 0.26 of exact exchange, by the film's calculated ε∞, and HISS is a double range-separated hybrid. An even number of electrons was relaxed without spin, and then tested for a lower magnetic state in r²SCAN, but in the hybrids only at saddles with a narrow gap. \"HSE06, relaxed\" is no single point, but has each structure converged again in HSE06. At each charge DFT relaxed starting structures about the site, and for a full shell that stayed there a learned potential proposed more. The lowest form at the site was taken, which needn't be the lowest in the cell. Where hops were searched, it then settled, step by step, into any lower minimum that it reaches with its electrons kept, either over less than 0.2 eV or, if that minimum is no hop away, by a way no higher than its lowest hop. Values are for the settled form unless they say otherwise. Only forms with the H on metal were searched, and a hydroxyl beside trapped electrons may lie lower. Further electrons count as the defect's if a metal within 4.2 Å of the H has a good share of them, so their trap may be a new bond beside it. Some starts at −1 moved metals or an O by 1 to 3 Å to make room for one, and how fast such a form arises is unknown. The learned potential followed up only the first round of those starts, and only where that gave a new or lower form. A formation energy has the Fermi level at the conduction edge, counts O from ½O₂ and H from ½H₂ at rest, and has Kumagai and Oba's correction for a charge's images. A level (q/q′) is the Fermi level at which those charges tie. Levels are counted from the same method's conduction edge in the perfect cell, with its atoms at rest, so a negative one is in the gap and a positive one in the band. That edge is at Γ, from a 2×2×2 mesh. Electrons that spread over more than a quarter of the atoms are the band's, and give no value. Atoms' shares and charges, lengths and harmonic wavenumbers are r²SCAN's. A free energy adds the ideal gas and three modes for each atom that comes or goes, and no other change in the film's vibrations or edges. To see whether the glass itself had relaxed, each full shell's form was undone, with any missing O put back in the best of up to 25 holes. A form one hop away wasn't, and may include such a gain. It's the end of one of the lowest few hops, and others may end lower. In, Ga and Zn count as bonded to O within 2.65, 2.35 and 2.5 Å, and to H within 2.45, 2.2 and 2.25. A bond to O is broken or made if it passes that by 0.15 Å on both sides. Coordinates are in Å from the O, the vacant site, the H or the middle of two H.", "film's_making": "The film is modelled by 8 cubic, periodic and stoichiometric cells of 168 atoms, with no surface and no hydrogen of their own. A learned potential cooled each from a melt, at 10 K/ps from 1,900 to 700 K, at no pressure. r²SCAN relaxed the cells to zero pressure, though a cube keeps a shear stress of about 1 GPa, and aged them: it put a vacancy (neutral, and +2) or a proton at each O, or a hydride beside each metal atom, relaxed, undid that and relaxed again, and kept any form that was over 0.04 eV lower with no O–O or metal–metal bond. A wider search can still find lower ones. A sputtered or ALD film isn't made so, and its structure may differ.", "known_errors": "At 34 sites r²SCAN's search was repeated with twice the effort and another seed. Of their 60 forms, 49 kept their energy within 0.05 eV. Seven came out lower, by up to 0.4 eV (about 30% of r²SCAN's gap), and four higher, by up to 0.75. Forms in five compositions were relaxed again in cells eight times as large, in r²SCAN at the lower cutoff and with no new search. Some bare vacancies then gave their electrons to the band, and fell by 0.4 to 1.5 eV (30% of r²SCAN's gap or more), so the small cell can hold forms that a film wouldn't. They were all three neutral ones whose filled level lay within 0.3 eV of the conduction edge, three of 13 from there to 0.7, and seven of nine at +1 within 0.6, but none of 13 deeper forms. With electrons kept at the defect, 39 levels moved by 0.05 eV (root mean square; 4% of that gap), and 81 formation energies by 0.06, but 20 others, in which more than five atoms move over 0.5 Å, by 0.18 (15%). At the same structures, 16 r²SCAN levels differed in VASP by 0.04 eV, and 40 formation energies by 0.07 (root mean squares; 3 and 5% of the gap). From each method's conduction edge, 29 levels lay on average 0.57 eV higher in r²SCAN than in the RPA with G₀W₀'s edge, and 0.40 higher in HSE06 (19 and 14% of G₀W₀'s gap). DD-PBE0's and HISS's differed from the RPA's by 2 and 5% of it (root mean squares), though their gaps are 17% wider. Those tests were made before starts that rearrange the film were added at −1. With about twice the starts, that form's energy then stayed within 0.05 eV at 11 of 16 sites, fell at two, by up to 0.7 eV (about half of r²SCAN's gap), and rose at three, by up to 0.5. In cells eight times as large, 20 forms with two electrons trapped beside one H were relaxed again too. Five of the nine whose filled level lay over r²SCAN's conduction edge or within 0.3 eV of it gave them to the band, but none of 11 deeper ones. With their electrons kept, their levels moved by 0.05 eV (root mean square; 3% of r²SCAN's gap). ", "lab_check": "We found no measured thermodynamic level or formation energy of this defect in an amorphous film, so those and their trends with composition are unchecked. In crystalline ZnO, r²SCAN makes H on an O site a shallow donor, as is observed. Five of hydrogen's harmonic wavenumbers in crystalline ZnO and In₂O₃ were 5.3% from measured ones in r²SCAN (root mean square, with the stretches' anharmonicity taken out), which just misses our bar of 5%. This defect's two were 8% low and 5% high. HSE06's gap of amorphous InGaZnO₄ is 21% under measured ones, and DD-PBE0's and HISS's are 8 to 9% over.", "cell": {"atoms": "In42 Ga14 Zn14 O98", "side_Å": 12.91, "film's_density_g/cm³": 6.27}, "site": "cell 7, site 115 (In2GaZn), an O that was chosen at random, apart from its cell's others", "that_O_in_the_perfect_film": {"its_metals_(and_how_many_O_each_has)": "Ga at 1.80 Å (4 O), In at 2.14 Å (6 O), In at 2.16 Å (6 O), Zn at 2.23 Å (5 O)", "Bader_charge_e": -1.32, "electron's_potential_energy_over_the_mean_at_O_eV": -0.09, "atoms_within_3.5_Å_xyz": "O 0.00 0.00 0.00; Ga -0.86 -1.53 -0.41; In 1.01 1.25 1.42; In 1.35 -0.04 -1.68; Zn -1.27 1.68 -0.75; O -0.05 -1.57 -2.15; O 2.57 1.00 -0.20; O -0.04 1.61 -2.27; O -2.59 0.96 0.44; O 0.17 2.79 0.24; O -0.48 0.58 2.73; O -0.49 -3.04 0.52; O -2.55 -1.45 -1.08; Ga -2.22 0.48 2.19; O 2.32 -2.17 -0.52; O 2.17 -0.21 2.42"}, "cell's_gap_eV": {"r²SCAN": 1.14, "HSE06": 2.19, "DD-PBE0": 2.97, "HISS": 3.07, "HSE06, relaxed": 2.24}, "calculated_static_permittivity_in_the_correction": 13.9, "charges": [{"charge": "+1", "starting_structures": "28", "hydrogen_is": "H on metal", "hydrogen": [{"nearest_O_Å": 2.565, "its_metals": "Ga at 1.56 Å (3 O), In at 2.23 Å (5 O)", "Bader_charge_e": -0.45}], "from_the_chosen_site_Å": 0.26, "film's_change": {"furthest_move": "O by 0.85 Å", "move_over_0.5_Å": "3 O, 1 In and 1 Zn", "bonds_broken": "3 In–O and 3 Zn–O", "bonds_made": "2 In–O, 1 Ga–O and 1 Zn–O"}, "atoms_within_3.5_Å_xyz": "H 0.00 0.00 0.00; Ga -0.71 -1.30 -0.51; In 1.12 1.45 1.26; In 1.48 0.16 -2.02; O -0.41 0.68 2.44; O 0.14 -1.39 -2.21; O -2.47 1.14 0.18; O 2.49 1.17 -0.44; Zn -1.47 2.03 -1.24; O 2.03 -0.31 1.92; O 0.14 2.84 0.01; O -0.38 -2.89 0.34; O -2.37 -1.25 -1.24; O 0.00 1.68 -2.46; Ga -2.16 0.69 1.96; O 2.46 -2.11 -0.76; O -2.75 -1.12 1.76", "H's_wavenumbers_cm⁻¹": [1942, 701, 620], "formation_energy_eV": {"r²SCAN": 2.66, "HSE06": 2.59, "DD-PBE0": 2.94, "HISS": 3.14, "HSE06, relaxed": 2.62}, "of_which_the_images'_correction_in_r²SCAN_eV": 0.05, "to_add_for_a_free_energy_eV": {"for its O, against 0.2 bar of O₂": {"100 °C": -0.4}, "for its H, against 0.05 bar of H₂": {"100 °C": 0.32}, "note": "Those two gases can't be in equilibrium together. In H₂, water sets a far lower potential for O, which wasn't calculated."}}, {"charge": "0", "starting_structures": "12, of which 8 gave electrons to the conduction band", "hydrogen_is": "H on metal", "hydrogen": [{"nearest_O_Å": 2.426, "its_metals": "Zn at 1.66 Å (4 O), In at 2.04 Å (5 O)", "Bader_charge_e": -0.46}], "trapped_electrons": {"of_the_highest_filled_level": "Ga with 3 O has 34% (and gains 0.55 e)"}, "from_the_chosen_site_Å": 2.87, "film's_change": {"furthest_move": "O by 0.67 Å", "move_over_0.5_Å": "1 O"}, "trapped_electrons'_Kohn–Sham_level_eV": {"r²SCAN": -0.27, "HSE06": -0.79, "DD-PBE0": -1.52, "HISS": -1.43, "HSE06, relaxed": -0.81}, "formation_energy_eV": {"r²SCAN": 5.35, "HSE06": 5.24, "DD-PBE0": 5.27, "HISS": 5.67, "HSE06, relaxed": 5.24}}, {"charge": "−1", "starting_structures": "109, of which 80 gave electrons to the conduction band, 4 trapped their charge elsewhere in the film, 1 went to another place or bonding and 1 were passed over, as undoing such a form left the glass itself lower", "hydrogen_is": "H on metal", "hydrogen": [{"nearest_O_Å": 2.296, "its_metals": "Ga at 1.55 Å (2 O), Ga at 2.19 Å (4 O)", "Bader_charge_e": -0.45}], "trapped_electrons": {"of_the_highest_filled_level": "Ga with 2 O has 19% (and gains 0.82 e), In with 4 O has 16% (and gains 0.55 e)", "closest_of_those_metals": "Ga–In at 2.61 Å, against 2.95 in the perfect film"}, "from_the_chosen_site_Å": 1.7, "film's_change": {"furthest_move": "O by 1.19 Å", "move_over_0.5_Å": "2 O", "bonds_broken": "1 Ga–O and 1 Zn–O", "bonds_made": "1 In–O and 1 Ga–O"}, "atoms_within_3.5_Å_xyz": "H 0.00 0.00 0.00; Ga 0.10 -0.51 -1.46; Ga -1.47 1.39 0.85; O 0.23 1.75 1.47; O -2.21 -0.38 0.67; O 2.46 0.31 0.73; O 0.18 -2.38 -1.00; In -1.09 -2.37 0.76; In 1.71 2.14 0.07; O -1.82 1.86 -0.91; In 1.31 0.07 2.45; O -1.57 -0.51 -2.35; O -0.03 -1.68 2.55", "H's_wavenumbers_cm⁻¹": [1969, 813, 646], "trapped_electrons'_Kohn–Sham_level_eV": {"r²SCAN": -0.18, "HSE06": -0.8, "DD-PBE0": -1.53, "HISS": -1.39, "HSE06, relaxed": -0.87}, "formation_energy_eV": {"r²SCAN": 5.56, "HSE06": 5.34, "DD-PBE0": 5.04, "HISS": 5.53, "HSE06, relaxed": 5.32}, "of_which_the_images'_correction_in_r²SCAN_eV": 0.09, "to_add_for_a_free_energy_eV": {"for its O, against 0.2 bar of O₂": {"100 °C": -0.4}, "for its H, against 0.05 bar of H₂": {"100 °C": 0.33}, "note": "Those two gases can't be in equilibrium together. In H₂, water sets a far lower potential for O, which wasn't calculated."}}], "level_(+1/−1)_from_the_conduction_edge_eV": {"r²SCAN": 1.45, "HSE06": 1.38, "DD-PBE0": 1.05, "HISS": 1.19, "HSE06, relaxed": 1.35}, "stable_charge_at_the_conduction_edge,_before_any_hop": {"r²SCAN": "+1", "HSE06": "+1", "DD-PBE0": "+1", "HISS": "+1", "HSE06, relaxed": "+1"}, "those_methods_agree_on_it": true, "formation_energy_of_this_site's_vacancy_with_no_H,_before_any_settling_elsewhere,_by_charge_eV": {"0": {"r²SCAN": 3.7, "HSE06": 3.52, "DD-PBE0": 3.57, "HISS": 4.07, "HSE06, relaxed": 3.53}}, "energy_of_filling_it_from_H₂,_for_each_H,_with_electrons_at_the_conduction_edge_eV": {"from charge 0 to +1": {"r²SCAN": -1.04, "HSE06": -0.94, "DD-PBE0": -0.63, "HISS": -0.93, "HSE06, relaxed": -0.9}}, "repeats": [{"method": "r²SCAN in VASP 6.6.1, with its usual PAW potentials (In_d, Ga_d, Zn, O and H), at 600 eV and at the same k-point and structures. Where a filled level lies within 0.5 eV of the conduction edge, the lower of a singlet and a triplet is taken. A charged cell's PBEsol start warns of BRMIX, as it begins from neutral atoms. The gases, the alignment, the gap and the edge are VASP's own, the last two from a run at Γ alone.", "cell's_gap_eV": 1.11, "formation_energy_by_charge_eV": {"+1": 2.7, "−1": 5.49}, "level_(+1/−1)_from_the_conduction_edge_eV": 1.4}], "notes": ["At charge +1, the film doesn't go back once the defect is undone, but in r²SCAN stays 0.06 eV over where it began.", "At charge 0, in r²SCAN, the highest filled level lies over the conduction edge or within 0.6 eV of it, so in a larger cell the band may take its electrons.", "At charge −1, in r²SCAN, the highest filled level lies over the conduction edge or within 0.3 eV of it, so in a larger cell the band may take its electrons.", "At charge −1, a start whose charge was trapped further off, and so doesn't count as this defect's, lay 0.4 eV lower in the search."], "note_on_the_runs": "A run of rough relaxations has up to four, with the time of all and the steps of the longest.", "run_times": ["rough r²SCAN relaxations of a search, in our DFT code, 22 runs (168 atoms): 48 to 817 s each on 8 vCPUs (AMD EPYC, Intel Xeon).", "relaxations with a learned potential, and not DFT (168 atoms): 9 s on one shared H100.", "rough r²SCAN relaxations of a search, in our DFT code, 47 runs (168 atoms): 102 to 2,745 s each on 4 vCPUs (AMD EPYC, AMD EPYC 9755, Intel Xeon).", "r²SCAN relaxation and single point, in our DFT code, 5 runs (168 atoms): 219 to 770 s each on 8 vCPUs (AMD EPYC, AMD EPYC 9755, Intel Xeon).", "single points in HSE06, DD-PBE0, HISS, with the search for lower states, in our DFT code, 3 runs (168 atoms): 40 to 112 s each on one H100.", "HSE06 relaxation and single point, in our DFT code, 3 runs (168 atoms): 28 to 61 s each on one H100.", "single points in HSE06, DD-PBE0, HISS, with the search for lower states, in our DFT code, 2 runs (168 atoms): 40 to 73 s each on one H200.", "HSE06 relaxation and single point, in our DFT code, 2 runs (168 atoms): 29 to 31 s each on one H200.", "r²SCAN force constants by finite differences, in our DFT code, 3 runs (168 atoms): 230 to 284 s each on 8 vCPUs (AMD EPYC, AMD EPYC 9755).", "the molecule O₂ in each method, in our DFT code (2 atoms): 46 s on one H200.", "the molecule H₂ in each method, in our DFT code (2 atoms): 46 s on one H200.", "r²SCAN relaxation and single point, in our DFT code (168 atoms): 13 s on one H200.", "single points in r²SCAN, HSE06, DD-PBE0, HISS, with the search for lower states, in our DFT code (168 atoms): 127 s on one H200.", "single points in HSE06, with the search for lower states, in our DFT code (168 atoms): 43 s on one H200."]}